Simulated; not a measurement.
{"property": "core-level binding energies and their shifts (XPS)", "surface": "Ir(111), with a quarter layer of O in fcc hollows (2×2)", "species": "ZrCp(NMe2)3 ((cyclopentadienyl)tris(dimethylamido)zirconium), adsorbed whole. Its Zr is bonded to 1 O of the surface; 2 of its H are each bonded to 1 Ir of the surface.", "structure_from": "r²SCAN+rVV10 in our DFT code relaxed it, after a search with a learned potential. It's the lowest structure found in which the adsorbate stays whole, and its reactions, which may lead lower, weren't searched for. In that functional it lies at -2.47 eV from the clean slab and the free adsorbate.", "series": ["Core levels after adsorption of compounds of Zr on Ir(111), with a quarter layer of O in fcc hollows (2×2), changing the ligands", "Core levels after adsorption of ZrCp(NMe2)3 on metals with adsorbed O, changing the metal, with its usual cover of O"], "slab": "The slab was cut from the bulk crystal, with 4 atomic layers. The lowest 2 are held at the bulk's places. Here its cell has 64 Ir, 4 O, Zr, 11 C, 23 H and 3 N in all, on 1.02 nm², which makes 0.98 of the added species per nm².", "definition": "A binding energy is the energy that takes one electron out of that atom's core shell, with the other electrons relaxed and the nuclei held, as in the main line of an X-ray photoelectron spectrum (XPS). It counts from the Fermi level. For a shift from a gas, the clean face's work function is added. A shift is this line less the other, so that a positive one is a higher binding energy. Its initial-state part is the change in the depth of the shell's Kohn–Sham level without a hole, and its final-state part is the rest, which is negative where the hole is better screened. Satellites, multiplets and vibrations are left out.", "method": "Plane-wave PAW DFT in VASP 6.6.1, in r²SCAN, RPBE and PBEsol, all on that one structure, with a cutoff of 450 eV, real-space projectors, Gaussian smearing of 0.15 eV, a shifted 3×3 mesh, and the Coulomb kernel cut off across the vacuum. The PAW files are Ir, O, Zr_sv, C, H and N_GW. Each energy is the difference of two self-consistent total energies, with and without the hole (ΔSCF). The hole is spherical and has no spin, and the rest of the core is frozen. The runs have no spin. The electron goes to the Fermi level. Our own classical correction, for a charge and its mirror image with the calculated dipole, takes out the repulsion of the hole's periodic images. Charges are Bader's, from critic2, and count the hole's own. They're only a rough guide to a shift, since a hole makes its atom's basin swell, and the border between two atoms of one element moves easily. So a species' gain of Bader electrons overstates what the hole draws from the slab, most of all where its atom is bonded to the surface. A bond here is a distance within about 0.4 Å of the sum of two covalent radii.", "scale": "The calculation gives only differences, so each functional is made to match one measured line of each element, which no shift depends on: Zr 3d5/2 at 178.8 eV from the Fermi level in zirconium (as given by the X-Ray Data Booklet); N 1s at 405.52 eV in NH3 gas (as given by Jana and Herbert, 2023); C 1s at 290.84 eV in CH4 gas (as given by Wang and Chong, 2025); O 1s at 539.9 eV in H2O gas (as given by Ozaki et al., 2016); Ir 4f7/2 at 60.8 eV from the Fermi level in iridium (as given by the X-Ray Data Booklet).", "known_errors": "Our lab check was on faces of metals, clean and with atoms or small molecules. r²SCAN missed 19 measured shifts of the substrate's own top atoms by 0.07 eV on average, or 20% of their mean size (RPBE by 0.06 eV and PBEsol by 0.06 eV), and by 0.1 at most, and had the right sign in 15 of the 15 of 0.2 eV or more. It missed 34 binding energies by 0.20 eV on average, or 0.05% (RPBE by 0.26 eV and PBEsol by 0.27 eV), and by 0.7 at most. In a change of those from one species or surface to another it missed by 0.29 eV, or 23% of the changes' mean size. That met our own marks. It had no case like this one, with such a species on this sort of substrate, so these values' errors may be larger. A transition metal's own line in a compound is less sure: r²SCAN missed 6 measured shifts of Ti, Cr, Fe and Co between gases by 0.45 eV on average, or 18% (HSE06 by 0.30 eV). The scale of Zr is set in a metallic crystal, and carries over to other materials less well. On such scales r²SCAN's binding energies of gases were off from measurements by -0.1 to +0.1 eV for Sn, -1.2 to -0.3 eV for Ti, -1.1 to -0.3 eV for Cr, +0.3 to +0.4 eV for Fe and +0.2 to +0.9 eV for Co (at most 0.3%), and no other element was tested. A distance between such a line and another element's has that error too, and shifts between like compounds should be surer. On the molecules by which we chose the PAW files, r²SCAN's shifts differed on average from those of all-electron PySCF, whose whole core relaxes, by 0.05 eV for Zr (2%; 4 molecules; 0.05 eV in the final-state part alone), 0.04 eV for N (1%; 8 molecules; 0.02 eV in the final-state part alone), 0.05 eV for C (1%; 10 molecules; 0.03 eV in the final-state part alone) and 0.03 eV for O (2%; 8 molecules; 0.05 eV in the final-state part alone). No all-electron calculation has tested the frozen core of Ir. In tests on Al, Cu or Ru, a line moved by 0.02 eV on average and 0.07 at most with the holes twice as far apart, at the same coverage (6 holes, in PBEsol); by 0.01 eV on average and 0.02 at most with a finer k-mesh (6 holes, in PBEsol); by 0.04 eV on average and 0.14 at most with a cutoff of 600 eV and exact projectors (6 holes, in r²SCAN). At the top of a tall species the holes' distance moved one by 0.11 eV. No thicker slab of a metal was tested. No shift of a surface species from a free molecule was checked against measurements, and such a one also has the error of the face's vacuum level. The lines are for this coverage, and include the field of the species in the other cells. In three PBEsol tests outside metals, a quarter of the coverage moved a line by 0.14 to 0.37 eV, or 14 to 27% of the species' change to the vacuum level. A line also depends on its structure: bonds 0.02 Å shorter moved one molecule's Hf 4f by 0.22 eV.", "substrate": {"about": "Its own lines are of a hole in a supercell of 64 atoms of the bulk crystal, at the slab's calculated lattice. The scales' crystals have lattices of their own, so even a pure metal's line can differ a little from the one that sets its scale.", "binding_energy_eV": {"Ir 4f7/2": {"r²SCAN": 60.81, "RPBE": 60.81, "PBEsol": 60.81}}, "clean_face's_work_function_eV": {"r²SCAN": 5.71, "RPBE": 5.47, "PBEsol": 5.73}, "work_function_with_the_species_in_r²SCAN_eV": 4.15}, "lines": [{"line": "Zr 3d5/2", "atom": "Zr1", "which_is": "Zr in ZrCp(NMe2)3, bonded to 3 N and 5 C, and to O of the surface", "atoms_like_it_with_itself": 1, "bond_lengths_ang": {"N": [2.11, 2.15, 2.22], "C": [2.51, 2.52, 2.55, 2.55, 2.58], "surface O": [2.29]}, "height_over_the_clean_face's_outermost_heavy_atom_ang": 2.5, "binding_energy_eV": {"r²SCAN": 180.42, "RPBE": 180.29, "PBEsol": 180.14}, "shifts": [{"from": "free ZrCp(NMe2)3's Zr bonded to 3 N and 5 C", "eV": {"r²SCAN": 0.67, "RPBE": 0.5, "PBEsol": 0.69}, "initial-state_part_in_r²SCAN_eV": 2.53, "final-state_part_in_r²SCAN_eV": -1.86}], "in_r²SCAN": {"bader_charge_without_and_with_the_hole_e": [2.36, 2.17], "species'_gain_of_bader_electrons_with_the_hole": 0.83, "correction_for_the_hole's_images_already_included_eV": -0.03}}, {"line": "N 1s", "atom": "N2", "which_is": "N in ZrCp(NMe2)3, bonded to 2 C and Zr", "atoms_like_it_with_itself": 1, "bond_lengths_ang": {"C": [1.45, 1.45], "Zr": [2.11]}, "height_over_the_clean_face's_outermost_heavy_atom_ang": 4.2, "doubt": "With a hole in every cell the work function is under 2 eV, so the species probably draws too many electrons. In one such test, putting the holes twice as far apart cut those by 30%, and the line by 0.11 eV. The hole draws much of an electron from the slab, although it lies over 4 Å above the surface. That state may be weak in a spectrum, whose main line would then lie higher.", "binding_energy_eV": {"r²SCAN": 397.23, "RPBE": 397.34, "PBEsol": 397.47}, "shifts": [{"from": "free ZrCp(NMe2)3's N bonded to 2 C and Zr (the mean of 3 such atoms, at 402.79 eV in r²SCAN, which lie from 402.59 to 402.92)", "eV": {"RPBE": 0.07, "PBEsol": 0.22}, "initial-state_part_in_r²SCAN_eV": 1.56, "final-state_part_in_r²SCAN_eV": -1.41}], "in_r²SCAN": {"bader_charge_without_and_with_the_hole_e": [-1.26, -1.19], "species'_gain_of_bader_electrons_with_the_hole": 0.67, "correction_for_the_hole's_images_already_included_eV": -0.23}}, {"line": "N 1s", "atom": "N3", "which_is": "N in ZrCp(NMe2)3, bonded to 2 C and Zr", "atoms_like_it_with_itself": 2, "bond_lengths_ang": {"C": [1.37, 1.45], "Zr": [2.15]}, "height_over_the_clean_face's_outermost_heavy_atom_ang": 2.1, "binding_energy_eV": {"r²SCAN": 397.36, "RPBE": 397.42, "PBEsol": 397.58}, "shifts": [{"from": "free ZrCp(NMe2)3's N bonded to 2 C and Zr (the mean of 3 such atoms, at 402.79 eV in r²SCAN, which lie from 402.59 to 402.92)", "eV": {"r²SCAN": 0.27, "PBEsol": 0.33}, "initial-state_part_in_r²SCAN_eV": 2.56, "final-state_part_in_r²SCAN_eV": -2.29}], "in_r²SCAN": {"bader_charge_without_and_with_the_hole_e": [-1.29, -1.24], "species'_gain_of_bader_electrons_with_the_hole": 0.67, "correction_for_the_hole's_images_already_included_eV": -0.03}}, {"line": "C 1s", "atom": "C4", "which_is": "C in ZrCp(NMe2)3, bonded to 3 H and N", "atoms_like_it_with_itself": 4, "bond_lengths_ang": {"H": [1.09, 1.1, 1.1], "N": [1.45]}, "height_over_the_clean_face's_outermost_heavy_atom_ang": 5.2, "doubt": "With a hole in every cell the work function is under 2 eV, so the species probably draws too many electrons. In one such test, putting the holes twice as far apart cut those by 30%, and the line by 0.11 eV. The hole draws much of an electron from the slab, although it lies over 4 Å above the surface. That state may be weak in a spectrum, whose main line would then lie higher.", "binding_energy_eV": {"r²SCAN": 285.29, "RPBE": 285.45, "PBEsol": 285.36}, "shifts": [{"from": "free ZrCp(NMe2)3's C bonded to 3 H and N", "eV": {"r²SCAN": 0.19, "RPBE": 0.18, "PBEsol": 0.29}, "initial-state_part_in_r²SCAN_eV": 1.46, "final-state_part_in_r²SCAN_eV": -1.27}], "in_r²SCAN": {"bader_charge_without_and_with_the_hole_e": [0.4, -0.74], "species'_gain_of_bader_electrons_with_the_hole": 0.67, "range_of_the_like_atoms'_initial-state_shifts_from_this_one_eV": [-0.03, 0.24], "correction_for_the_hole's_images_already_included_eV": -0.36}}, {"line": "C 1s", "atom": "C5", "which_is": "C in ZrCp(NMe2)3, bonded to 3 H and N", "atoms_like_it_with_itself": 2, "bond_lengths_ang": {"H": [1.09, 1.1, 1.29], "N": [1.35]}, "height_over_the_clean_face's_outermost_heavy_atom_ang": 1.8, "binding_energy_eV": {"r²SCAN": 284.73, "RPBE": 284.7, "PBEsol": 284.72}, "shifts": [{"from": "free ZrCp(NMe2)3's C bonded to 3 H and N", "eV": {"r²SCAN": -0.37, "RPBE": -0.56, "PBEsol": -0.35}, "initial-state_part_in_r²SCAN_eV": 2.67, "final-state_part_in_r²SCAN_eV": -3.04}], "in_r²SCAN": {"bader_charge_without_and_with_the_hole_e": [0.5, -0.66], "species'_gain_of_bader_electrons_with_the_hole": 0.71, "range_of_the_like_atoms'_initial-state_shifts_from_this_one_eV": [0.0, 0.05], "correction_for_the_hole's_images_already_included_eV": 0.0}}, {"line": "C 1s", "atom": "C6", "which_is": "C in ZrCp(NMe2)3, bonded to H, 2 C and Zr", "atoms_like_it_with_itself": 5, "bond_lengths_ang": {"H": [1.08], "C": [1.41, 1.42], "Zr": [2.55]}, "height_over_the_clean_face's_outermost_heavy_atom_ang": 3.4, "binding_energy_eV": {"r²SCAN": 284.42, "RPBE": 284.46, "PBEsol": 284.5}, "shifts": [{"from": "free ZrCp(NMe2)3's C bonded to H, 2 C and Zr", "eV": {"r²SCAN": 0.3, "RPBE": 0.19, "PBEsol": 0.34}, "initial-state_part_in_r²SCAN_eV": 1.72, "final-state_part_in_r²SCAN_eV": -1.42}], "in_r²SCAN": {"bader_charge_without_and_with_the_hole_e": [-0.2, -1.29], "species'_gain_of_bader_electrons_with_the_hole": 0.6, "range_of_the_like_atoms'_initial-state_shifts_from_this_one_eV": [-0.12, 0.05], "correction_for_the_hole's_images_already_included_eV": -0.11}}, {"line": "O 1s", "atom": "O7", "which_is": "surface O bonded to 3 Ir, and to Zr of the species", "atoms_like_it_with_itself": 1, "bond_lengths_ang": {"Ir": [2.12, 2.14, 2.15], "species Zr": [2.29]}, "height_over_the_clean_face's_outermost_heavy_atom_ang": 0.2, "binding_energy_eV": {"r²SCAN": 530.15, "RPBE": 530.24, "PBEsol": 530.49}, "in_r²SCAN": {"bader_charge_without_and_with_the_hole_e": [-1.0, -0.74], "correction_for_the_hole's_images_already_included_eV": 0.0}}, {"line": "Ir 4f7/2", "atom": "Ir8", "which_is": "surface Ir bonded to H and 9 Ir", "atoms_like_it_with_itself": 2, "bond_lengths_ang": {"H": [1.72], "Ir": "2.69 to 2.73"}, "height_over_the_clean_face's_outermost_heavy_atom_ang": -1.2, "binding_energy_eV": {"r²SCAN": 60.38, "RPBE": 60.38, "PBEsol": 60.38}, "shifts": [{"from": "the substrate's own line", "eV": {"r²SCAN": -0.43, "RPBE": -0.43, "PBEsol": -0.43}, "initial-state_part_in_r²SCAN_eV": -0.53, "final-state_part_in_r²SCAN_eV": 0.1}], "in_r²SCAN": {"bader_charge_without_and_with_the_hole_e": [-0.04, -0.21], "correction_for_the_hole's_images_already_included_eV": 0.0}}], "agreement_of_the_functionals": {"shifts_whose_sign_they_agree_on": 6, "shifts_whose_sign_they_disagree_on": 0, "other_shifts_within_0.1_eV_of_zero_in_one_or_more": 1, "their_mean_span": "0.14 eV, or 42% of the shifts' mean size"}, "clean_face's_top_atoms'_binding_energies_in_r²SCAN_eV": ["O bonded to 3 Ir, 0.0 Å deep: 530.22", "Ir bonded to O and 9 Ir, 1.2 Å deep: 60.71", "Ir bonded to 9 Ir, 1.3 Å deep: 60.08", "Ir bonded to 12 Ir, 3.4 Å deep: 60.88"], "structure": {"about": "In Å, with z along the outward normal. The atoms with lines are numbered, and the rest of the species and the slab's nearest atoms follow.", "cell_ang": [[10.844, 0.0, 0.0], [-5.422, 9.391, 0.0], [0.0, 0.0, 24.0]], "atoms": ["Zr1 0.00 0.00 0.00", "N2 1.17 0.12 1.75", "N3 1.07 -1.84 -0.36", "C4 0.96 1.21 2.68", "C5 -0.23 3.10 -0.74", "C6 -1.87 -1.50 0.86", "O7 0.03 0.11 -2.29", "Ir8 0.00 3.23 -3.73", "C -2.34 -1.00 -0.37", "C -2.51 0.40 -0.25", "C -2.14 0.76 1.07", "C -1.75 -0.41 1.76", "H -1.65 -2.53 1.08", "H -2.54 -1.59 -1.26", "H -2.86 1.06 -1.03", "H -2.14 1.76 1.48", "H -1.41 -0.47 2.78", "C 2.35 -1.56 -0.74", "C 0.71 -3.24 -0.21", "H 3.12 -2.30 -0.47", "H 2.49 -1.61 -1.98", "H 2.68 -0.53 -0.55", "H 0.54 -3.47 0.84", "H 1.50 -3.89 -0.59", "H -0.21 -3.46 -0.77", "C 1.84 -0.95 2.46", "H 0.36 0.89 3.55", "H 1.91 1.59 3.07", "H 0.44 2.04 2.21", "H 2.06 -1.79 1.81", "H 2.79 -0.60 2.90", "H 1.23 -1.32 3.31", "C 1.96 2.53 -0.11", "N 0.56 2.14 -0.21", "H 2.06 3.58 0.19", "H 2.45 2.44 -1.09", "H 2.48 1.89 0.60", "H 0.03 4.15 -0.52", "H -0.02 3.19 -2.00", "H -1.30 2.91 -0.74", "Ir 2.70 -1.47 -3.73", "Ir 1.39 0.91 -3.70", "Ir -0.01 -1.51 -3.70", "Ir -1.38 0.89 -3.72", "O -2.69 4.80 -2.44", "Ir -2.71 -1.46 -3.76", "Ir 0.00 1.67 -5.92", "Ir -1.35 4.01 -5.93", "Ir 1.35 4.01 -5.92", "Ir -1.30 5.61 -3.69", "Ir 2.73 3.19 -3.69", "Ir -2.73 3.18 -3.69", "Ir 1.31 5.62 -3.68", "O -2.72 -4.58 -2.44", "Ir -4.03 0.91 -3.69", "Ir 1.31 -3.81 -3.70", "O 0.00 9.49 -2.44", "Ir -1.31 -3.79 -3.68", "Ir 0.00 7.88 -3.68", "Ir 4.03 0.91 -3.68"]}, "run_times": ["the ground state of a slab in VASP, in PBEsol and then RPBE and then r²SCAN (106 atoms): 2,829 s on 16 vCPUs (AMD EPYC).", "a core hole of a slab in VASP, in PBEsol and then RPBE and then r²SCAN, 8 runs (106 atoms): 2,293 to 3,825 s each on 16 vCPUs (AMD EPYC, Intel Xeon)."]}